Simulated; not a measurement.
{"material": "NbB₂ on InP(110)", "family": "semiconductors under one contact", "design": {"semiconductor": "InP", "face": "(110)", "contact": "NbB2"}, "name": "NbB₂ on InP(110)", "semiconductor": "InP", "semiconductor_face": "(110)", "contact": "NbB2", "contact_structure": "AlB₂ type", "contact_space_group": "P6/mmm", "spin": "none, so any magnetic order is left out", "terminating_element": null, "segregated_element": null, "method": "Periodic cells of alternating semiconductor and contact, each with two interfaces and its own orientation of the contact, which takes the strain. The learned potential PET-MAD chose each cell's endings and arrangement. Our DFT code then relaxed all but the semiconductor's middle in r²SCAN (PAW, 480 eV). A barrier joins r²SCAN's Fermi level to the bulk's HSE06 band edges through the electrostatic potential in that middle, with spin–orbit coupling in the valence edge. It and the interface energy are means of the cell's two interfaces. The interface energy is against the bulk semiconductor and the strained contact, whose strain energy is the learned potential's, at the chemical potentials given, which are in the middle of any range that is left free, and against the pure element for any added atoms. That with no reservoir has each cell at the potentials that favour it least, of those that the two crystals allow. A relaxation has settled once its forces are under 0.12 eV/Å and the next step promises under 0.03 eV, or once they are under 0.35 eV/Å and two steps have gained under 0.03 eV.", "check_against_measurements": {"summary": "The calculated electron barriers were compared with 84 published values, for cleanly laid metals and a few silicides on 16 semiconductors, and their difference between two semiconductors under one contact was 0.42 eV off (root mean square), or 0.38 eV without two partly finished cases. Diamond, SiC, GaN and ZnO were then set aside, as their barriers had been 0.6 to 1.2 eV off in separate checks of changing the contact, and on the other eleven it was 0.30 eV off, against 0.58 eV for predicting none, with barriers that were 0.16 eV too low on average, and nearly 0.4 eV on ZnS, ZnTe and CdTe. The difference between two contacts on one III–V crystal was worse than predicting none, and so was that between two nitrides or other such compounds on Si or Ge. On Ge, counting a later comparison, six of the seven contacts that were calculated under 0.35 eV measure 0.49 to 0.60. The ordered alloys, InAs, GaSb, AlSb, AlP, BP, BAs, BeTe, CdSe, the polar faces of CdS, compound contacts on any of these but Si and Ge, hole barriers, interface energies and the effect of changing the face are unchecked.", "properties": {"electron barrier": {"bar": "missed, with an error in a change of 0.42 eV, against a bar of 0.40 and 1.50 for predicting no change, once two partly finished cases are counted", "least_change_taken_as_resolved": "0.45 eV"}}, "failed": {"a barrier's change between two contacts on one III–V crystal": "an error in a change of 0.22 eV, against a bar of 0.40 and 0.17 for predicting no change", "a barrier's change between two nitrides or other such compounds on Si or Ge": "an error in a change of 0.36 eV, against a bar of 0.40 and 0.26 for predicting no change"}}, "notes": ["every interface is clean and at 0 K; the search lets the outer 3 to 4 Å of each crystal mix, which for a reactive metal can take up most or all of the contact, as that may be only 11 Å thick", "the search is short and can miss the lowest arrangement, and the barriers have no image lowering or band bending", "the k-mesh is shifted to leave out the zone's centre, so states at a band's very edge aren't sampled; a negative barrier means that the Fermi level lies in the band, and its size is rough", "VASP supplied the band edges' small steps from the k-mesh to the true extrema, and the spin–orbit shift"], "caution": "Some of these results are doubtful; see the notes after them.", "electron_barrier_eV": 0.31, "hole_barrier_eV": 1.03, "hse06_band_gap_eV": 1.34, "interface_energy_J_per_m2": 1.18, "interface_energy_with_no_reservoir_J_per_m2": 2.2, "values_are": "means over the cells", "cells_without_a_result": 0, "barrier_standard_error_eV": 0.15, "barrier_standard_error_is": "from these cells' scatter", "chemical_potentials_against_the_elements_eV": {"In": -0.38, "P": -0.38, "Nb": -1.13, "B": -0.57}, "cells": [{"contact_face": "(0001)", "contact_strains_percent": [3.6, -4.8], "area_angstrom2": 98.6, "formula": "B96In52Nb58P55", "electron_barrier_eV": 0.15, "hole_barrier_eV": 1.18, "interface_energy_J_per_m2": 1.12, "rough_electron_barriers_at_the_semiconductors_upper_and_lower_faces_from_the_field_in_its_middle_eV": [0.23, 0.07], "k_mesh": [4, 2, 1], "largest_force_eV_per_angstrom": 0.069, "relaxation_settled": true, "thickest_mixed_layer_angstrom": 0.0, "contact_atoms": 154, "contact_atoms_over_3.6_angstrom_from_the_semiconductors": 109, "structure_from_the_learned_potential": {"lattice_angstrom": [[0.0, 5.904, 0.0], [-16.698, 0.0, 0.0], [-4.004, -0.919, 42.878]], "species": ["B", "B", "B", "B", "B", "B", "B", "B", "B", "B", "B", "B", "B", "B", "B", "B", "B", "B", "B", "B", "B", "B", "B", "B", "Nb", "Nb", "Nb", "Nb", "Nb", "Nb", "Nb", "Nb", "Nb", "Nb", "Nb", "In", "P", "P", "P", "P", "P", "P", "In", "In", "In", "P", "In", "In", "In", "In", "P", "P", "P", "In", "P", "P", "P", "P", "In", "In", "In", "In", "In", "In", "In", "P", "P", "P", "P", "In", "In", "In", "In", "P", "P", "P", "P", "In", "In", "In", "In", "P", "P", "P", "P", "In", "In", "In", "In", "P", "P", "P", "P", "In", "In", "In", "In", "P", "P", "P", "P", "In", "In", "In", "In", "P", "P", "P", "P", "P", "P", "In", "In", "In", "P", "In", "P", "P", "In", "In", "In", "In", "P", "P", "P", "P", "P", "P", "In", "In", "In", "In", "P", "In", "In", "In", "P", "P", "P", "P", "P", "In", "Nb", "Nb", "Nb", "Nb", "Nb", "Nb", "Nb", "Nb", "Nb", "Nb", "Nb", "B", "B", "B", "B", "B", "B", "B", "B", "B", "B", "B", "B", "B", "B", "B", "B", "B", "B", "B", "B", "B", "B", "B", "B", "Nb", "Nb", "Nb", "Nb", "Nb", "Nb", "Nb", "Nb", "Nb", "Nb", "Nb", "Nb", "B", "B", "B", "B", "B", "B", "B", "B", "B", "B", "B", "B", "B", "B", "B", "B", "B", "B", "B", "B", "B", "B", "B", "B", "Nb", "Nb", "Nb", "Nb", "Nb", "Nb", "Nb", "Nb", "Nb", "Nb", "Nb", "Nb", "B", "B", "B", "B", "B", "B", "B", "B", "B", "B", "B", "B", "B", "B", "B", "B", "B", "B", "B", "B", "B", "B", "B", "B", "Nb", "Nb", "Nb", "Nb", "Nb", "Nb", "Nb", "Nb", "Nb", "Nb", "Nb", "Nb"], "cartesian_positions_angstrom": [[-1.799, 2.035, -15.406], [-14.88, 2.034, -15.407], [-3.681, 4.984, -15.401], [-12.998, 4.983, -15.403], [-1.804, 4.983, -15.401], [-14.874, 4.983, -15.4], [-12.106, 0.552, -15.387], [-4.574, 0.552, -15.384], [-6.481, 0.549, -15.374], [-10.197, 0.549, -15.376], [-10.204, 3.51, -15.373], [-6.474, 3.51, -15.371], [-12.106, 3.509, -15.382], [-4.573, 3.509, -15.379], [-3.659, 2.032, -15.372], [-13.02, 2.032, -15.374], [-9.283, 2.035, -15.337], [-7.395, 2.035, -15.334], [-7.398, 4.979, -15.333], [-9.28, 4.979, -15.334], [-0.884, 0.536, -15.339], [-15.794, 0.535, -15.337], [-0.886, 3.529, -15.328], [-15.792, 3.53, -15.327], [-5.542, 2.022, -13.844], [-11.135, 2.022, -13.845], [-2.688, 0.544, -13.831], [-13.986, 0.542, -13.83], [-13.981, 3.521, -13.817], [-2.695, 3.52, -13.815], [-11.151, 4.98, -13.805], [-5.525, 4.981, -13.802], [-8.339, 0.55, -13.757], [0.012, 2.022, -13.706], [-8.339, 3.519, -13.678], [0.004, 4.966, -12.535], [-6.402, 3.39, -11.996], [-10.278, 3.389, -11.997], [-14.756, 2.063, -11.918], [-1.918, 2.062, -11.916], [-10.456, 0.656, -11.884], [-6.22, 0.659, -11.88], [-12.99, 5.347, -11.46], [-3.687, 5.344, -11.459], [-8.342, 5.246, -11.179], [0.005, 4.569, -9.693], [-1.893, 2.891, -9.438], [-14.792, 2.897, -9.438], [-10.519, 3.03, -9.378], [-6.168, 3.03, -9.377], [-12.685, 4.358, -9.218], [-3.997, 4.353, -9.219], [-8.342, 4.305, -8.932], [0.003, 5.785, -7.402], [-10.496, 1.478, -7.349], [-6.194, 1.476, -7.348], [-14.691, 1.465, -7.334], [-2.0, 1.463, -7.333], [-4.095, 0.04, -7.245], [-12.596, 0.042, -7.243], [-8.346, 0.146, -7.153], [-10.436, 2.952, -5.218], [-6.262, 2.952, -5.218], [-2.087, 2.952, -5.218], [-14.611, 2.952, -5.218], [-12.524, 4.428, -5.218], [-8.349, 4.428, -5.218], [-4.174, 4.428, -5.218], [0.0, 4.428, -5.218], [-8.349, 0.0, -3.131], [-4.174, 0.0, -3.131], [0.0, 0.0, -3.131], [-12.524, 0.0, -3.131], [-10.436, 1.476, -3.131], [-6.262, 1.476, -3.131], [-2.087, 1.476, -3.131], [-14.611, 1.476, -3.131], [-6.262, 2.952, -1.044], [-2.087, 2.952, -1.044], [-14.611, 2.952, -1.044], [-10.436, 2.952, -1.044], [-8.349, 4.428, -1.044], [-4.174, 4.428, -1.044], [0.0, 4.428, -1.044], [-12.524, 4.428, -1.044], [-4.174, 0.0, 1.044], [0.0, 0.0, 1.044], [-12.524, 0.0, 1.044], [-8.349, 0.0, 1.044], [-6.262, 1.476, 1.044], [-2.087, 1.476, 1.044], [-14.611, 1.476, 1.044], [-10.436, 1.476, 1.044], [-2.087, 2.952, 3.131], [-14.611, 2.952, 3.131], [-10.436, 2.952, 3.131], [-6.262, 2.952, 3.131], [-4.174, 4.428, 3.131], [0.0, 4.428, 3.131], [-12.524, 4.428, 3.131], [-8.349, 4.428, 3.131], [0.0, 0.0, 5.218], [-12.524, 0.0, 5.218], [-8.349, 0.0, 5.218], [-4.174, 0.0, 5.218], [-2.087, 1.476, 5.218], [-14.611, 1.476, 5.218], [-10.436, 1.476, 5.218], [-6.262, 1.476, 5.218], [-8.387, 4.38, 7.255], [-4.151, 4.386, 7.268], [-6.267, 2.961, 7.284], [-10.484, 2.932, 7.307], [-14.605, 2.964, 7.307], [-0.0, 4.433, 7.309], [-2.067, 2.913, 7.342], [-12.53, 4.453, 7.344], [-6.299, 1.333, 9.273], [-8.423, 5.874, 9.288], [-4.162, 5.863, 9.324], [-16.678, 0.055, 9.358], [-12.534, 0.018, 9.448], [-14.581, 1.532, 9.442], [-10.465, 1.5, 9.443], [-2.096, 1.469, 9.493], [-4.328, 4.19, 11.239], [-8.335, 4.28, 11.274], [-16.618, 4.398, 11.358], [-6.352, 2.636, 11.404], [-14.412, 3.113, 11.456], [-10.589, 3.08, 11.46], [-2.078, 2.933, 11.666], [-12.477, 4.757, 11.702], [-5.042, 4.967, 13.49], [-16.175, 5.615, 13.5], [-8.479, 5.275, 13.538], [-5.992, 1.464, 13.834], [-2.121, 1.2, 13.927], [-10.451, 2.514, 13.968], [-14.3, 2.525, 13.977], [-2.24, 4.024, 14.122], [-12.369, 5.426, 14.557], [-4.004, 1.139, 15.712], [-12.355, 2.544, 15.743], [-9.633, 1.066, 15.816], [-6.774, 2.642, 15.828], [-6.764, 5.568, 15.829], [-15.079, 1.056, 15.845], [-1.214, 5.546, 15.852], [-15.07, 4.048, 15.848], [-9.632, 4.051, 15.844], [-1.22, 2.585, 15.874], [-3.952, 4.08, 15.917], [-11.452, 4.067, 17.342], [-11.445, 1.068, 17.344], [-13.247, 4.063, 17.35], [-13.248, 1.065, 17.356], [-8.66, 2.586, 17.372], [-7.739, 1.125, 17.372], [-4.946, 2.594, 17.385], [-16.024, 2.572, 17.402], [-4.94, 5.574, 17.393], [-3.058, 5.562, 17.407], [-0.239, 4.058, 17.412], [-7.751, 4.076, 17.394], [-5.861, 1.136, 17.396], [-3.048, 2.577, 17.412], [-0.24, 1.102, 17.416], [-2.14, 1.112, 17.419], [-5.858, 4.086, 17.406], [-8.64, 5.543, 17.405], [-10.525, 5.522, 17.407], [-14.167, 5.516, 17.425], [-10.528, 2.569, 17.411], [-14.167, 2.565, 17.427], [-16.046, 5.526, 17.439], [-2.13, 4.068, 17.442], [-12.34, 2.574, 19.055], [-12.34, 5.526, 19.09], [-15.105, 4.051, 19.083], [-1.196, 2.584, 19.078], [-15.106, 1.1, 19.086], [-1.2, 5.541, 19.081], [-4.0, 4.073, 19.065], [-6.794, 2.599, 19.05], [-4.004, 1.121, 19.077], [-6.792, 5.554, 19.059], [-9.577, 4.059, 19.065], [-9.575, 1.106, 19.062], [-11.409, 1.108, 20.763], [-11.41, 4.054, 20.764], [-14.185, 2.579, 20.774], [-0.269, 1.108, 20.772], [-14.186, 5.53, 20.772], [-0.27, 4.059, 20.77], [-3.064, 2.591, 20.76], [-5.854, 1.118, 20.756], [-3.065, 5.541, 20.761], [-5.855, 4.069, 20.754], [-8.634, 2.588, 20.761], [-8.635, 5.54, 20.761], [-13.27, 1.106, 20.767], [-13.27, 4.052, 20.767], [-16.052, 2.582, 20.774], [-2.147, 1.113, 20.763], [-16.052, 5.533, 20.774], [-2.146, 4.064, 20.762], [-4.938, 2.594, 20.757], [-7.72, 1.115, 20.758], [-4.937, 5.544, 20.759], [-7.72, 4.066, 20.757], [-10.494, 2.582, 20.764], [-10.494, 5.534, 20.763], [-12.339, 2.583, 22.458], [-12.339, 5.536, 22.453], [-15.119, 4.06, 22.459], [-1.211, 2.588, 22.448], [-15.119, 1.108, 22.456], [-1.211, 5.539, 22.448], [-3.998, 4.067, 22.452], [-6.782, 2.592, 22.448], [-3.998, 1.116, 22.445], [-6.782, 5.543, 22.447], [-9.563, 4.063, 22.456], [-9.563, 1.111, 22.453], [-11.41, 1.109, 24.158], [-11.411, 4.062, 24.157], [-14.19, 2.584, 24.154], [-0.279, 1.11, 24.136], [-14.191, 5.537, 24.153], [-0.28, 4.062, 24.137], [-3.065, 2.586, 24.132], [-5.845, 1.114, 24.13], [-3.065, 5.543, 24.132], [-5.845, 4.065, 24.132], [-8.626, 2.587, 24.143], [-8.626, 5.54, 24.142], [-13.274, 1.108, 24.158], [-13.273, 4.061, 24.157], [-16.062, 2.585, 24.142], [-2.149, 1.112, 24.129], [-16.062, 5.538, 24.142], [-2.148, 4.064, 24.131], [-4.929, 2.587, 24.133], [-7.711, 1.112, 24.138], [-4.929, 5.544, 24.133], [-7.71, 4.064, 24.138], [-10.494, 2.585, 24.153], [-10.494, 5.538, 24.153], [-12.342, 2.589, 25.864], [-12.342, 5.54, 25.865], [-15.137, 4.063, 25.841], [-1.234, 2.589, 25.822], [-15.138, 1.111, 25.842], [-1.234, 5.541, 25.818], [-3.995, 4.065, 25.803], [-6.756, 2.59, 25.824], [-3.995, 1.116, 25.834], [-6.756, 5.542, 25.82], [-9.548, 4.064, 25.843], [-9.547, 1.112, 25.844]]}, "structure_relaxed_in_r2scan": {"lattice_angstrom": [[0.0, 5.904, 0.0], [-16.698, 0.0, 0.0], [-3.998, -0.939, 42.865]], "species": ["B", "B", "B", "B", "B", "B", "B", "B", "B", "B", "B", "B", "B", "B", "B", "B", "B", "B", "B", "B", "B", "B", "B", "B", "Nb", "Nb", "Nb", "Nb", "Nb", "Nb", "Nb", "Nb", "Nb", "Nb", "Nb", "In", "P", "P", "P", "P", "P", "P", "In", "In", "In", "P", "In", "In", "In", "In", "P", "P", "P", "In", "P", "P", "P", "P", "In", "In", "In", "In", "In", "In", "In", "P", "P", "P", "P", "In", "In", "In", "In", "P", "P", "P", "P", "In", "In", "In", "In", "P", "P", "P", "P", "In", "In", "In", "In", "P", "P", "P", "P", "In", "In", "In", "In", "P", "P", "P", "P", "In", "In", "In", "In", "P", "P", "P", "P", "P", "P", "In", "In", "In", "P", "In", "P", "P", "In", "In", "In", "In", "P", "P", "P", "P", "P", "P", "In", "In", "In", "In", "P", "In", "In", "In", "P", "P", "P", "P", "P", "In", "Nb", "Nb", "Nb", "Nb", "Nb", "Nb", "Nb", "Nb", "Nb", "Nb", "Nb", "B", "B", "B", "B", "B", "B", "B", "B", "B", "B", "B", "B", "B", "B", "B", "B", "B", "B", "B", "B", "B", "B", "B", "B", "Nb", "Nb", "Nb", "Nb", "Nb", "Nb", "Nb", "Nb", "Nb", "Nb", "Nb", "Nb", "B", "B", "B", "B", "B", "B", "B", "B", "B", "B", "B", "B", "B", "B", "B", "B", "B", "B", "B", "B", "B", "B", "B", "B", "Nb", "Nb", "Nb", "Nb", "Nb", "Nb", "Nb", "Nb", "Nb", "Nb", "Nb", "Nb", "B", "B", "B", "B", "B", "B", "B", "B", "B", "B", "B", "B", "B", "B", "B", "B", "B", "B", "B", "B", "B", "B", "B", "B", "Nb", "Nb", "Nb", "Nb", "Nb", "Nb", "Nb", "Nb", "Nb", "Nb", "Nb", "Nb"], "cartesian_positions_angstrom": [[-1.816, 2.047, -15.432], [-14.874, 2.046, -15.431], [-3.687, 4.995, -15.4], [-13.001, 4.994, -15.399], [-1.81, 4.994, -15.396], [-14.881, 4.994, -15.396], [-12.1, 0.556, -15.386], [-4.588, 0.557, -15.39], [-6.482, 0.56, -15.411], [-10.203, 0.559, -15.41], [-10.209, 3.524, -15.416], [-6.477, 3.525, -15.416], [-12.105, 3.523, -15.384], [-4.586, 3.524, -15.388], [-3.667, 2.044, -15.388], [-13.021, 2.042, -15.388], [-9.302, 2.048, -15.357], [-7.386, 2.047, -15.358], [-7.396, 4.997, -15.358], [-9.294, 4.996, -15.356], [-0.902, 0.552, -15.342], [-15.787, 0.552, -15.343], [-0.904, 3.535, -15.337], [-15.786, 3.534, -15.339], [-5.564, 2.036, -13.876], [-11.123, 2.036, -13.875], [-2.661, 0.559, -13.826], [-14.03, 0.558, -13.826], [-14.02, 3.528, -13.814], [-2.669, 3.529, -13.813], [-11.126, 4.978, -13.804], [-5.561, 4.98, -13.804], [-8.342, 0.566, -13.771], [0.005, 2.034, -13.734], [-8.342, 3.548, -13.709], [-0.0, 4.982, -12.488], [-6.451, 3.379, -12.023], [-10.227, 3.376, -12.024], [-14.778, 2.051, -11.906], [-1.921, 2.053, -11.906], [-10.575, 0.665, -11.892], [-6.125, 0.671, -11.896], [-13.105, 5.211, -11.484], [-3.593, 5.221, -11.482], [-8.347, 5.426, -11.161], [0.004, 4.547, -9.671], [-1.885, 2.855, -9.428], [-14.808, 2.85, -9.428], [-10.504, 3.055, -9.418], [-6.187, 3.057, -9.418], [-12.701, 4.316, -9.214], [-3.992, 4.321, -9.214], [-8.346, 4.349, -8.97], [0.001, 5.78, -7.401], [-10.488, 1.502, -7.356], [-6.207, 1.503, -7.357], [-14.683, 1.444, -7.307], [-2.011, 1.446, -7.308], [-4.12, 0.037, -7.267], [-12.575, 0.035, -7.269], [-8.347, 0.155, -7.158], [-10.436, 2.952, -5.218], [-6.262, 2.952, -5.218], [-2.087, 2.952, -5.218], [-14.611, 2.952, -5.218], [-12.524, 4.428, -5.218], [-8.349, 4.428, -5.218], [-4.174, 4.428, -5.218], [0.0, 4.428, -5.218], [-8.349, 0.0, -3.131], [-4.174, 0.0, -3.131], [0.0, 0.0, -3.131], [-12.524, 0.0, -3.131], [-10.436, 1.476, -3.131], [-6.262, 1.476, -3.131], [-2.087, 1.476, -3.131], [-14.611, 1.476, -3.131], [-6.262, 2.952, -1.044], [-2.087, 2.952, -1.044], [-14.611, 2.952, -1.044], [-10.436, 2.952, -1.044], [-8.349, 4.428, -1.044], [-4.174, 4.428, -1.044], [0.0, 4.428, -1.044], [-12.524, 4.428, -1.044], [-4.174, 0.0, 1.044], [0.0, 0.0, 1.044], [-12.524, 0.0, 1.044], [-8.349, 0.0, 1.044], [-6.262, 1.476, 1.044], [-2.087, 1.476, 1.044], [-14.611, 1.476, 1.044], [-10.436, 1.476, 1.044], [-2.087, 2.952, 3.131], [-14.611, 2.952, 3.131], [-10.436, 2.952, 3.131], [-6.262, 2.952, 3.131], [-4.174, 4.428, 3.131], [0.0, 4.428, 3.131], [-12.524, 4.428, 3.131], [-8.349, 4.428, 3.131], [0.0, 0.0, 5.218], [-12.524, 0.0, 5.218], [-8.349, 0.0, 5.218], [-4.174, 0.0, 5.218], [-2.087, 1.476, 5.218], [-14.611, 1.476, 5.218], [-10.436, 1.476, 5.218], [-6.262, 1.476, 5.218], [-8.383, 4.393, 7.255], [-4.151, 4.4, 7.27], [-6.265, 2.974, 7.291], [-10.471, 2.934, 7.316], [-14.602, 2.972, 7.314], [-0.0, 4.444, 7.31], [-2.068, 2.921, 7.351], [-12.522, 4.455, 7.34], [-6.302, 1.355, 9.268], [-8.406, 5.864, 9.316], [-4.173, 5.884, 9.334], [-16.677, 0.068, 9.372], [-12.519, 0.032, 9.446], [-14.574, 1.533, 9.432], [-10.445, 1.503, 9.438], [-2.099, 1.486, 9.495], [-4.328, 4.236, 11.26], [-8.318, 4.302, 11.315], [-16.607, 4.396, 11.348], [-6.322, 2.66, 11.41], [-14.398, 3.107, 11.456], [-10.562, 3.086, 11.465], [-2.088, 2.969, 11.67], [-12.469, 4.756, 11.691], [-5.072, 4.955, 13.519], [-16.107, 5.54, 13.517], [-8.569, 5.355, 13.551], [-5.884, 1.516, 13.842], [-2.036, 1.21, 13.945], [-10.482, 2.527, 13.975], [-14.297, 2.518, 13.972], [-2.227, 3.961, 14.128], [-12.357, 5.422, 14.468], [-3.961, 1.127, 15.716], [-12.366, 2.55, 15.783], [-9.677, 1.073, 15.823], [-6.788, 2.605, 15.846], [-6.762, 5.576, 15.818], [-15.033, 1.058, 15.852], [-1.239, 5.53, 15.85], [-15.034, 4.046, 15.858], [-9.67, 4.048, 15.853], [-1.221, 2.575, 15.919], [-3.938, 4.073, 15.933], [-11.445, 4.059, 17.368], [-11.438, 1.074, 17.363], [-13.258, 4.055, 17.375], [-13.261, 1.07, 17.37], [-8.667, 2.585, 17.383], [-7.745, 1.12, 17.381], [-4.968, 2.584, 17.382], [-16.015, 2.567, 17.424], [-4.949, 5.564, 17.388], [-3.044, 5.549, 17.425], [-0.241, 4.058, 17.422], [-7.751, 4.079, 17.397], [-5.86, 1.124, 17.417], [-3.024, 2.568, 17.429], [-0.241, 1.086, 17.42], [-2.122, 1.1, 17.458], [-5.86, 4.08, 17.403], [-8.634, 5.54, 17.399], [-10.533, 5.523, 17.412], [-14.165, 5.515, 17.429], [-10.525, 2.569, 17.442], [-14.177, 2.564, 17.46], [-16.039, 5.521, 17.446], [-2.125, 4.06, 17.479], [-12.344, 2.571, 19.091], [-12.342, 5.525, 19.098], [-15.116, 4.046, 19.136], [-1.195, 2.575, 19.133], [-15.115, 1.097, 19.138], [-1.193, 5.53, 19.134], [-3.996, 4.066, 19.084], [-6.789, 2.591, 19.103], [-4.002, 1.112, 19.084], [-6.8, 5.544, 19.106], [-9.568, 4.055, 19.108], [-9.567, 1.108, 19.106], [-11.42, 1.103, 20.767], [-11.417, 4.05, 20.765], [-14.193, 2.574, 20.784], [-0.271, 1.101, 20.778], [-14.192, 5.526, 20.799], [-0.278, 4.053, 20.778], [-3.066, 2.582, 20.756], [-5.86, 1.111, 20.756], [-3.064, 5.533, 20.763], [-5.856, 4.062, 20.752], [-8.645, 2.583, 20.758], [-8.643, 5.533, 20.764], [-13.261, 1.102, 20.772], [-13.26, 4.048, 20.772], [-16.041, 2.575, 20.777], [-2.138, 1.107, 20.768], [-16.042, 5.526, 20.784], [-2.14, 4.055, 20.768], [-4.933, 2.586, 20.758], [-7.715, 1.11, 20.757], [-4.934, 5.537, 20.762], [-7.712, 4.061, 20.759], [-10.487, 2.578, 20.762], [-10.486, 5.53, 20.777], [-12.338, 2.578, 22.468], [-12.344, 5.532, 22.468], [-15.112, 4.051, 22.461], [-1.202, 2.58, 22.442], [-15.136, 1.099, 22.465], [-1.219, 5.53, 22.44], [-3.993, 4.059, 22.44], [-6.799, 2.583, 22.425], [-3.993, 1.107, 22.426], [-6.775, 5.535, 22.434], [-9.563, 4.055, 22.451], [-9.544, 1.105, 22.447], [-11.406, 1.104, 24.148], [-11.404, 4.056, 24.138], [-14.198, 2.577, 24.135], [-0.29, 1.103, 24.123], [-14.196, 5.53, 24.143], [-0.29, 4.055, 24.117], [-3.071, 2.579, 24.124], [-5.852, 1.108, 24.11], [-3.072, 5.535, 24.133], [-5.853, 4.058, 24.098], [-8.625, 2.582, 24.123], [-8.628, 5.534, 24.121], [-13.271, 1.102, 24.144], [-13.276, 4.053, 24.136], [-16.06, 2.579, 24.129], [-2.143, 1.104, 24.118], [-16.059, 5.531, 24.13], [-2.14, 4.056, 24.108], [-4.923, 2.58, 24.124], [-7.693, 1.106, 24.121], [-4.922, 5.536, 24.129], [-7.695, 4.056, 24.117], [-10.481, 2.578, 24.128], [-10.482, 5.533, 24.134], [-12.339, 2.582, 25.823], [-12.34, 5.529, 25.813], [-15.146, 4.055, 25.772], [-1.221, 2.578, 25.774], [-15.131, 1.099, 25.782], [-1.222, 5.536, 25.759], [-3.995, 4.054, 25.793], [-6.762, 2.58, 25.775], [-3.994, 1.107, 25.797], [-6.768, 5.538, 25.761], [-9.539, 4.056, 25.768], [-9.549, 1.101, 25.776]]}}, {"contact_face": "(10-10)", "contact_strains_percent": [6.7, -4.0], "area_angstrom2": 73.9, "formula": "B70In42Nb42P46", "electron_barrier_eV": 0.46, "hole_barrier_eV": 0.88, "interface_energy_J_per_m2": 1.24, "k_mesh": [4, 4, 1], "largest_force_eV_per_angstrom": 0.091, "relaxation_settled": true, "thickest_mixed_layer_angstrom": 0.0, "contact_atoms": 112, "contact_atoms_over_3.6_angstrom_from_the_semiconductors": 72, "structure_from_the_learned_potential": {"lattice_angstrom": [[4.174, 5.904, 0.0], [-8.349, 5.904, 0.0], [2.324, 2.539, 45.125]], "species": ["Nb", "Nb", "Nb", "Nb", "Nb", "Nb", "Nb", "B", "B", "B", "B", "B", "B", "B", "B", "B", "B", "B", "B", "B", "B", "Nb", "Nb", "Nb", "Nb", "Nb", "Nb", "Nb", "P", "P", "P", "P", "P", "In", "In", "In", "In", "P", "In", "P", "In", "P", "P", "P", "In", "In", "P", "In", "In", "In", "P", "P", "P", "In", "In", "In", "In", "P", "P", "P", "In", "In", "In", "P", "P", "P", "In", "In", "In", "P", "P", "P", "In", "In", "In", "P", "P", "P", "In", "In", "In", "P", "P", "P", "In", "In", "In", "P", "P", "P", "In", "P", "P", "P", "In", "In", "In", "P", "In", "In", "P", "P", "P", "In", "P", "In", "P", "In", "In", "In", "In", "P", "P", "P", "P", "P", "Nb", "Nb", "Nb", "Nb", "Nb", "Nb", "Nb", "B", "B", "B", "B", "B", "B", "B", "B", "B", "B", "B", "B", "B", "B", "Nb", "Nb", "Nb", "Nb", "Nb", "Nb", "Nb", "B", "B", "B", "B", "B", "B", "B", "B", "B", "B", "B", "B", "B", "B", "Nb", "Nb", "Nb", "Nb", "Nb", "Nb", "Nb", "B", "B", "B", "B", "B", "B", "B", "B", "B", "B", "B", "B", "B", "B", "Nb", "Nb", "Nb", "Nb", "Nb", "Nb", "Nb", "B", "B", "B", "B", "B", "B", "B", "B", "B", "B", "B", "B", "B", "B"], "cartesian_positions_angstrom": [[2.544, 6.735, -18.569], [-4.032, 10.101, -18.568], [-2.256, 7.574, -18.564], [1.333, 2.503, -18.565], [-3.432, 3.356, -18.562], [-5.18, 5.874, -18.555], [-0.43, 5.055, -18.546], [-7.608, 6.291, -17.662], [-1.028, 2.953, -17.657], [-4.625, 7.997, -17.656], [0.133, 7.153, -17.646], [1.939, 4.613, -17.644], [-1.652, 9.666, -17.641], [-2.819, 5.468, -17.642], [-0.146, 1.658, -16.78], [-6.684, 5.048, -16.776], [1.052, 5.9, -16.78], [-3.726, 6.728, -16.779], [-1.927, 4.225, -16.771], [-0.772, 8.384, -16.768], [-5.533, 9.239, -16.769], [-6.106, 7.139, -16.003], [-2.509, 2.129, -16.0], [-4.305, 4.54, -15.961], [-3.17, 8.89, -15.951], [3.46, 5.426, -15.942], [0.424, 3.799, -15.927], [-1.346, 6.293, -15.894], [-0.152, 1.66, -14.77], [-3.804, 6.689, -14.76], [1.156, 5.966, -14.752], [-0.627, 4.959, -13.792], [-4.117, 10.26, -13.722], [-5.901, 8.499, -13.498], [-1.661, 9.092, -13.442], [-2.817, 3.488, -13.332], [4.17, 5.925, -11.614], [-2.094, 1.577, -11.596], [-4.053, 5.708, -11.557], [-2.111, 7.488, -11.461], [-0.019, 6.025, -11.437], [-6.177, 7.225, -11.359], [-4.197, 10.375, -9.458], [0.006, 4.408, -9.448], [-2.074, 2.9, -9.39], [-6.237, 8.849, -9.369], [-4.131, 4.413, -9.336], [-2.096, 8.915, -9.353], [-0.001, 5.886, -7.325], [4.171, 5.894, -7.316], [-2.078, 7.389, -7.307], [2.092, 7.36, -7.296], [-6.262, 7.374, -7.295], [-4.16, 5.919, -7.284], [-2.087, 8.855, -5.218], [-6.262, 8.855, -5.218], [-2.087, 2.952, -5.218], [-4.174, 4.428, -5.218], [-4.174, 10.331, -5.218], [0.0, 4.428, -5.218], [-4.174, 5.904, -3.131], [-4.174, 11.807, -3.131], [0.0, 5.904, -3.131], [-2.087, 7.38, -3.131], [-6.262, 7.38, -3.131], [2.087, 7.38, -3.131], [-2.087, 8.855, -1.044], [-6.262, 8.855, -1.044], [-2.087, 2.952, -1.044], [-4.174, 4.428, -1.044], [-4.174, 10.331, -1.044], [0.0, 4.428, -1.044], [-4.174, 5.904, 1.044], [-8.349, 5.904, 1.044], [0.0, 5.904, 1.044], [-2.087, 7.38, 1.044], [-6.262, 7.38, 1.044], [2.087, 7.38, 1.044], [-2.087, 8.855, 3.131], [-6.262, 8.855, 3.131], [-2.087, 2.952, 3.131], [-4.174, 4.428, 3.131], [-4.174, 10.331, 3.131], [0.0, 4.428, 3.131], [-4.174, 5.904, 5.218], [-8.349, 5.904, 5.218], [0.0, 5.904, 5.218], [-2.087, 7.38, 5.218], [-6.262, 7.38, 5.218], [2.087, 7.38, 5.218], [-2.082, 2.966, 7.286], [-4.186, 4.417, 7.291], [-4.182, 10.31, 7.295], [-0.001, 4.437, 7.307], [-2.104, 8.844, 7.317], [-6.275, 8.835, 7.327], [-0.03, 5.967, 9.351], [2.112, 7.363, 9.336], [-4.17, 5.887, 9.369], [-4.182, 11.749, 9.392], [-6.275, 7.351, 9.446], [-2.134, 7.42, 9.457], [-4.118, 4.255, 11.353], [2.035, 3.067, 11.432], [-0.054, 4.535, 11.451], [-1.99, 2.749, 11.562], [-4.214, 10.425, 11.597], [-2.125, 8.869, 11.616], [3.401, 6.44, 13.321], [0.386, 6.105, 13.457], [-3.854, 5.538, 13.485], [-2.075, 7.305, 13.724], [1.408, 2.014, 13.787], [-5.158, 8.924, 14.749], [-1.773, 3.743, 14.759], [-6.466, 4.616, 14.768], [0.683, 3.352, 15.889], [-5.893, 6.756, 15.924], [-2.858, 8.384, 15.939], [-1.138, 5.944, 15.952], [1.9, 7.499, 15.958], [-4.653, 10.994, 15.994], [-4.075, 4.194, 16.0], [1.258, 5.442, 16.766], [-3.504, 6.294, 16.767], [0.101, 1.28, 16.768], [-1.698, 3.784, 16.776], [-5.267, 8.86, 16.774], [-0.481, 8.007, 16.776], [-6.464, 4.617, 16.778], [-0.79, 2.523, 17.639], [0.378, 6.722, 17.642], [-4.381, 7.572, 17.641], [2.162, 4.208, 17.641], [-2.596, 5.052, 17.654], [-7.347, 5.911, 17.654], [-1.405, 9.249, 17.661], [-6.748, 8.015, 18.541], [-3.148, 2.929, 18.551], [2.773, 6.316, 18.558], [-4.985, 5.462, 18.562], [-0.227, 4.63, 18.56], [-2.003, 7.157, 18.566], [-3.777, 9.694, 18.564], [2.174, 4.209, 19.448], [-0.8, 2.521, 19.448], [0.387, 6.735, 19.449], [-2.597, 5.045, 19.454], [-1.399, 9.264, 19.454], [-4.386, 7.58, 19.448], [-7.357, 5.898, 19.451], [1.278, 5.469, 20.335], [-1.696, 3.783, 20.343], [-0.503, 8.0, 20.336], [-3.494, 6.312, 20.336], [-6.471, 4.627, 20.342], [-5.276, 8.846, 20.338], [0.093, 1.257, 20.334], [-1.098, 5.893, 21.228], [-4.083, 4.207, 21.229], [-2.889, 8.422, 21.229], [-5.87, 6.739, 21.229], [-4.674, 10.956, 21.226], [0.692, 3.364, 21.229], [-2.29, 1.675, 21.228], [1.282, 5.472, 22.119], [-1.7, 3.784, 22.123], [-0.507, 8.001, 22.12], [-3.49, 6.314, 22.12], [-6.472, 4.628, 22.122], [-5.278, 8.846, 22.12], [0.09, 1.255, 22.118], [0.388, 6.737, 23.004], [-2.595, 5.048, 23.004], [-1.402, 9.264, 23.002], [-4.384, 7.579, 23.004], [-7.367, 5.892, 23.004], [2.176, 4.206, 23.001], [-0.805, 2.52, 23.004], [-1.997, 7.158, 23.895], [-4.973, 5.472, 23.892], [-3.787, 9.689, 23.892], [-6.765, 8.001, 23.89], [2.778, 6.317, 23.891], [-0.202, 4.63, 23.893], [-3.184, 2.941, 23.893], [0.389, 6.739, 24.789], [-2.601, 5.048, 24.789], [-1.4, 9.266, 24.781], [-4.382, 7.58, 24.789], [-7.372, 5.892, 24.787], [2.174, 4.207, 24.781], [-0.805, 2.522, 24.786], [-0.504, 8.003, 25.675], [-3.493, 6.313, 25.675], [-6.476, 4.624, 25.669], [-5.278, 8.842, 25.67], [0.084, 1.255, 25.675], [1.287, 5.477, 25.671], [-1.705, 3.787, 25.674]]}, "structure_relaxed_in_r2scan": {"lattice_angstrom": [[4.174, 5.904, 0.0], [-8.349, 5.904, 0.0], [2.333, 2.535, 45.158]], "species": ["Nb", "Nb", "Nb", "Nb", "Nb", "Nb", "Nb", "B", "B", "B", "B", "B", "B", "B", "B", "B", "B", "B", "B", "B", "B", "Nb", "Nb", "Nb", "Nb", "Nb", "Nb", "Nb", "P", "P", "P", "P", "P", "In", "In", "In", "In", "P", "In", "P", "In", "P", "P", "P", "In", "In", "P", "In", "In", "In", "P", "P", "P", "In", "In", "In", "In", "P", "P", "P", "In", "In", "In", "P", "P", "P", "In", "In", "In", "P", "P", "P", "In", "In", "In", "P", "P", "P", "In", "In", "In", "P", "P", "P", "In", "In", "In", "P", "P", "P", "In", "P", "P", "P", "In", "In", "In", "P", "In", "In", "P", "P", "P", "In", "P", "In", "P", "In", "In", "In", "In", "P", "P", "P", "P", "P", "Nb", "Nb", "Nb", "Nb", "Nb", "Nb", "Nb", "B", "B", "B", "B", "B", "B", "B", "B", "B", "B", "B", "B", "B", "B", "Nb", "Nb", "Nb", "Nb", "Nb", "Nb", "Nb", "B", "B", "B", "B", "B", "B", "B", "B", "B", "B", "B", "B", "B", "B", "Nb", "Nb", "Nb", "Nb", "Nb", "Nb", "Nb", "B", "B", "B", "B", "B", "B", "B", "B", "B", "B", "B", "B", "B", "B", "Nb", "Nb", "Nb", "Nb", "Nb", "Nb", "Nb", "B", "B", "B", "B", "B", "B", "B", "B", "B", "B", "B", "B", "B", "B"], "cartesian_positions_angstrom": [[2.539, 6.733, -18.63], [-4.056, 10.105, -18.558], [-2.264, 7.57, -18.612], [1.337, 2.501, -18.599], [-3.423, 3.353, -18.571], [-5.192, 5.885, -18.587], [-0.424, 5.055, -18.581], [-7.611, 6.297, -17.671], [-1.026, 2.96, -17.673], [-4.628, 7.996, -17.659], [0.128, 7.162, -17.654], [1.924, 4.617, -17.65], [-1.657, 9.667, -17.652], [-2.826, 5.473, -17.647], [-0.162, 1.652, -16.798], [-6.672, 5.062, -16.781], [1.066, 5.928, -16.801], [-3.733, 6.731, -16.786], [-1.929, 4.236, -16.779], [-0.795, 8.377, -16.768], [-5.571, 9.231, -16.775], [-6.11, 7.145, -16.01], [-2.506, 2.136, -16.021], [-4.321, 4.545, -15.983], [-3.188, 8.896, -15.976], [3.425, 5.446, -15.945], [0.408, 3.818, -15.939], [-1.367, 6.3, -15.914], [-0.139, 1.693, -14.758], [-3.816, 6.692, -14.744], [1.141, 5.982, -14.746], [-0.611, 4.923, -13.774], [-4.155, 10.278, -13.723], [-5.861, 8.459, -13.458], [-1.676, 9.115, -13.469], [-2.852, 3.48, -13.331], [4.152, 5.917, -11.593], [-2.106, 1.571, -11.581], [-3.967, 5.682, -11.569], [-2.078, 7.514, -11.483], [-0.01, 6.02, -11.419], [-6.156, 7.163, -11.347], [-4.196, 10.359, -9.452], [0.005, 4.39, -9.44], [-2.085, 2.89, -9.382], [-6.233, 8.828, -9.384], [-4.12, 4.426, -9.315], [-2.073, 8.92, -9.362], [0.0, 5.878, -7.331], [4.174, 5.887, -7.323], [-2.072, 7.393, -7.309], [2.092, 7.353, -7.287], [-6.264, 7.372, -7.291], [-4.156, 5.924, -7.28], [-2.087, 8.855, -5.218], [-6.262, 8.855, -5.218], [-2.087, 2.952, -5.218], [-4.174, 4.428, -5.218], [-4.174, 10.331, -5.218], [0.0, 4.428, -5.218], [-4.174, 5.904, -3.131], [-4.174, 11.807, -3.131], [0.0, 5.904, -3.131], [-2.087, 7.38, -3.131], [-6.262, 7.38, -3.131], [2.087, 7.38, -3.131], [-2.087, 8.855, -1.044], [-6.262, 8.855, -1.044], [-2.087, 2.952, -1.044], [-4.174, 4.428, -1.044], [-4.174, 10.331, -1.044], [0.0, 4.428, -1.044], [-4.174, 5.904, 1.044], [-8.349, 5.904, 1.044], [0.0, 5.904, 1.044], [-2.087, 7.38, 1.044], [-6.262, 7.38, 1.044], [2.087, 7.38, 1.044], [-2.087, 8.855, 3.131], [-6.262, 8.855, 3.131], [-2.087, 2.952, 3.131], [-4.174, 4.428, 3.131], [-4.174, 10.331, 3.131], [0.0, 4.428, 3.131], [-4.174, 5.904, 5.218], [-8.349, 5.904, 5.218], [0.0, 5.904, 5.218], [-2.087, 7.38, 5.218], [-6.262, 7.38, 5.218], [2.087, 7.38, 5.218], [-2.079, 2.972, 7.279], [-4.187, 4.418, 7.287], [-4.18, 10.304, 7.285], [0.006, 4.44, 7.308], [-2.099, 8.838, 7.321], [-6.272, 8.829, 7.33], [-0.004, 5.97, 9.358], [2.124, 7.376, 9.311], [-4.164, 5.871, 9.379], [-4.191, 11.743, 9.379], [-6.274, 7.338, 9.437], [-2.13, 7.404, 9.447], [-4.096, 4.202, 11.336], [2.05, 3.068, 11.411], [-0.018, 4.562, 11.476], [-1.903, 2.728, 11.565], [-4.22, 10.424, 11.578], [-2.138, 8.865, 11.587], [3.366, 6.433, 13.321], [0.372, 6.151, 13.469], [-3.813, 5.5, 13.445], [-2.11, 7.324, 13.715], [1.43, 1.977, 13.763], [-5.168, 8.935, 14.732], [-1.78, 3.741, 14.73], [-6.449, 4.647, 14.749], [0.668, 3.35, 15.901], [-5.907, 6.773, 15.927], [-2.884, 8.399, 15.933], [-1.154, 5.947, 15.961], [1.89, 7.498, 15.968], [-4.643, 10.992, 16.008], [-4.078, 4.198, 15.999], [1.239, 5.428, 16.755], [-3.537, 6.283, 16.761], [0.106, 1.287, 16.764], [-1.697, 3.783, 16.772], [-5.248, 8.882, 16.786], [-0.461, 8.018, 16.768], [-6.476, 4.608, 16.786], [-0.789, 2.523, 17.632], [0.378, 6.719, 17.637], [-4.388, 7.572, 17.636], [2.165, 4.214, 17.64], [-2.596, 5.048, 17.646], [-7.342, 5.914, 17.661], [-1.401, 9.251, 17.658], [-6.738, 8.009, 18.563], [-3.146, 2.937, 18.578], [2.785, 6.31, 18.556], [-4.98, 5.455, 18.588], [-0.234, 4.626, 18.597], [-2.02, 7.157, 18.546], [-3.776, 9.69, 18.614], [2.176, 4.208, 19.45], [-0.802, 2.518, 19.454], [0.384, 6.734, 19.452], [-2.597, 5.044, 19.455], [-1.404, 9.263, 19.458], [-4.382, 7.582, 19.453], [-7.349, 5.895, 19.459], [1.283, 5.472, 20.337], [-1.699, 3.782, 20.346], [-0.51, 7.996, 20.336], [-3.491, 6.312, 20.342], [-6.472, 4.626, 20.351], [-5.278, 8.842, 20.341], [0.099, 1.257, 20.338], [-1.102, 5.888, 21.235], [-4.098, 4.204, 21.234], [-2.889, 8.418, 21.253], [-5.867, 6.736, 21.253], [-4.679, 10.952, 21.243], [0.691, 3.367, 21.243], [-2.299, 1.674, 21.242], [1.281, 5.472, 22.122], [-1.704, 3.783, 22.123], [-0.508, 7.999, 22.125], [-3.483, 6.312, 22.128], [-6.466, 4.627, 22.13], [-5.278, 8.842, 22.125], [0.093, 1.254, 22.122], [0.384, 6.734, 23.016], [-2.595, 5.045, 23.018], [-1.399, 9.262, 23.021], [-4.383, 7.578, 23.02], [-7.363, 5.893, 23.018], [2.177, 4.209, 23.014], [-0.808, 2.52, 23.014], [-2.003, 7.154, 23.901], [-4.985, 5.464, 23.903], [-3.792, 9.686, 23.904], [-6.764, 8.002, 23.89], [2.772, 6.318, 23.888], [-0.201, 4.627, 23.9], [-3.18, 2.941, 23.905], [0.395, 6.74, 24.803], [-2.59, 5.05, 24.802], [-1.402, 9.261, 24.799], [-4.386, 7.575, 24.807], [-7.368, 5.892, 24.802], [2.179, 4.209, 24.792], [-0.802, 2.519, 24.801], [-0.503, 8.0, 25.69], [-3.49, 6.312, 25.691], [-6.47, 4.622, 25.69], [-5.281, 8.842, 25.686], [0.086, 1.258, 25.689], [1.293, 5.475, 25.684], [-1.7, 3.787, 25.689]]}}], "notes_on_the_results": {"notes": ["in cell 2 the two interfaces together are rich in the semiconductor's anions, as the search could choose among a face's endings and add atoms; a real contact with fewer to draw on could have another barrier", "at electron barriers under 0.09 eV the Fermi level is inside r²SCAN's own conduction band, whose electrons may hold the barrier up", "the search could add or remove atoms at the chemical potentials given, as if from a reservoir, and the interface energy includes what that gained; had the two crystals been their only source, with pure elements left over, the same cells would give 2.20 J/m², or less if those elements reacted in turn"]}, "run_times": ["structure search with the learned potential PET-MAD, 6 runs (125 to 261 atoms): 470 to 1,615 s each on 16 vCPUs (AMD EPYC, Intel Xeon).", "r²SCAN relaxation in our DFT code (261 atoms): 339 s on 60 vCPUs (AMD EPYC).", "r²SCAN single point in our DFT code (261 atoms): 398 s on 60 vCPUs (AMD EPYC).", "r²SCAN relaxation in our DFT code (200 atoms): 264 s on 16 vCPUs (Intel Xeon).", "r²SCAN single point in our DFT code (200 atoms): 232 s on 60 vCPUs (AMD EPYC)."]}